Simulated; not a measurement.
{"formula": "Sc4Ru3Al", "space_group": "R-3m", "property": "electric field gradients and quadrupole couplings", "method": {"name": "r²SCAN", "program": "dft", "known_error": "In our tests on 74 crystals, 83 quadrupole couplings of various elements lay typically 10% from the measured ones, and within 25% four times in five, though small ones can be far off."}, "notes": ["The gradients are for atoms at rest. Vzz is the tensor's principal value of largest size. A coupling is the size of eQVzz/h, for the isotope's tabulated quadrupole moment Q (Stone, IAEA, INDC(NDS)-0833, 2021). A site's number counts its element's sites in the structure's order."], "caution": "The crystal's structure or ground state is in some doubt; see the notes after the results.", "values": {"sites": {"Sc1": {"Vzz_1e21_V_per_m2": -0.54, "asymmetry": 0.0, "isotope": "45Sc", "quadrupole_coupling_size_MHz": 2.89, "highest_NQR_line_MHz": 0.619}, "Sc2": {"Vzz_1e21_V_per_m2": 0.38, "asymmetry": 0.0, "isotope": "45Sc", "quadrupole_coupling_size_MHz": 2.02, "highest_NQR_line_MHz": 0.434}, "Ru1": {"Vzz_1e21_V_per_m2": 2.24, "asymmetry": 0.0, "isotope": "101Ru", "quadrupole_coupling_size_MHz": 24.9, "highest_NQR_line_MHz": 7.47}, "Ru2": {"Vzz_1e21_V_per_m2": -2.26, "asymmetry": 0.0, "isotope": "101Ru", "quadrupole_coupling_size_MHz": 25.1, "highest_NQR_line_MHz": 7.54}, "Al": {"Vzz_1e21_V_per_m2": -0.34, "asymmetry": 0.0, "Vzz_axis": "along c (towards a neighbouring Sc)", "isotope": "27Al", "quadrupole_coupling_size_MHz": 1.21, "highest_NQR_line_MHz": 0.364}}}, "structure": {"cell": {"a": 4.569, "c": 22.464}, "sites": [["Sc", "6c", 0, 0, 0.1197], ["Sc", "6c", 0, 0, 0.371], ["Ru", "3a", 0, 0, 0], ["Ru", "6c", 0, 0, 0.2468], ["Al", "3b", 0, 0, 0.5]], "relaxed_in": "r²SCAN", "starting_structure": "a guess, made by putting other elements into another crystal's structure, and relaxing or resizing it with learned potentials"}, "ground_state": {"method": "r²SCAN", "program": "dft", "energy_above_hull_meV_per_atom": 3, "magnetic_order": "none"}, "notes_on_the_results": {"notes": ["By Löwdin's projections, Al's p orbital along the axis of Vzz holds 0.91 electrons, and the two across it 0.88 each on average. These counts move charge from anions to cations, so they compare only between sites with like neighbours, and to about 0.03 electron. In our tests an imbalance of under 0.2 electron followed the gradient poorly.", "At Sc1, Sc2, Ru1 and Ru2, a coarser mesh of k-points may change the gradient by up to a quarter, or by 0.04 × 10²¹ V/m² where it is small.", "The remaining notes are on the crystal's structure and ground state.", "Learned potentials relaxed some other structures of this formula and put them higher, and DFT didn't calculate them, so one may still be lower."]}, "run_times": {"this_property": ["r²SCAN single point with electric field gradients (8 atoms, 2,916 k-points): 13 s on 16 vCPUs (AMD EPYC).", "r²SCAN single point with electric field gradients (8 atoms, 1,372 k-points): 21 s on 4 vCPUs (AMD EPYC).", "r²SCAN single point (8 atoms, 864 k-points): 22 s on 4 vCPUs (AMD EPYC).", "Together these used 6.3 vCPU-minutes."]}}